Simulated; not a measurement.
{"property": "capture of carriers at a defect's level", "host": "silicon", "formula": "Si", "space_group": "Fd-3m", "defect": "C on a site of Si next to an interstitial N", "symbol": "C_Si–N_i", "level": "(+1/0)", "series": ["Capture at the levels of C_Si–N_i in silicon", "Capture at the (+1/0) level of C_Si in silicon, alone and with a neighbouring defect", "Capture at the (+1/0) level of N_i in silicon, alone and with a neighbouring defect"], "method": "Every value is calculated by DFT, and not measured, in our plane-wave PAW DFT code. Each is under its method's name: the screened hybrid HSE06; DD-r²SCAN, which is r²SCAN with a share of 1/ε∞ = 0.089 of unscreened exact exchange; the middle-range hybrid HISS; or plain r²SCAN, whose gap is too narrow. The cell has 216 sites, on r²SCAN's lattice, with a shifted 2×2×2 k-mesh and smooth cutoffs centred on 480 eV (HSE06 and HISS) and 510 eV (DD-r²SCAN and r²SCAN). Each charge's start came from a search of many sites, shapes and spins in r²SCAN and HSE06, on an earlier build. HSE06 relaxed those starts. To find two states that a downhill path joins, one charge's structure is then given the other charge and relaxed. Each method relaxed both states at those spins, and followed each along the line through the minima, with closed shells kept unpolarised. Lower electronic states were searched for at both minima's structures, and not at the other points. The points take a looser SCF tolerance than the default, which moved a test's energy by under 0.2 meV. Where the carrier leaves its orbital on the defect, the difference of the two curves is extended as a straight line. Levels have Kumagai and Oba's correction (Phys. Rev. B 89, 195205), and count from that method's own band edges. Cross-sections follow Alkauskas, Yan and Van de Walle (Phys. Rev. B 90, 075202), on each method's anharmonic curves. All take HSE06's electron–phonon coupling with the bands within 26 meV of the edge, uncorrected for the cell's charge, and a point charge's Sommerfeld factor at HSE06's harmonic mean mass. That analysis is by our own code. There is no spin–orbit coupling, dispersion term, vibrational entropy or narrowing of the gap by vibrations.", "lab_check": {"result": "This kind missed most of the marks that were set before it was compared with measurements. Only its levels passed. The figures are HSE06's, mostly for Si, Ge and GaN, and no gate oxide or silicon nitride was checked.", "levels": "Passed in HSE06 and DD-r²SCAN, and missed in the other two. 55 of 57 were found, and missed by 0.13 eV on average (10% of the gap), and by up to 0.67. DD-r²SCAN's missed by 0.13, HISS's by 0.18 and r²SCAN's by 0.28. Differences within a host missed by 0.14 eV, which is 90% of their mean size, though those over 0.2 eV had the right sign in 93% of pairs. The only three in oxides (Ga₂O₃ and ZnO) were all about 0.4 eV too shallow (34 to 71% of their depth). HSE06's gaps of GaN and AlN are 8% too narrow, and the other hybrids' 5 to 16% too wide. Oxides' gaps may be further off.", "relaxation_energies": "Missed. 20 were too large by 0.17 eV on average (53% of the measured mean), as an offset and not a factor, and the other hybrids' were larger still. In GaN about 0.07 eV of that comes from how the measured ones are defined. Changes within a host were good to 28%, and those over 0.1 eV had the right sign in 96% of pairs. Ten phonon energies were 37% too low, largely as they leave out the ions beyond the cell.", "light": "Missed. All 16 energies were too low, by 0.45 eV on average (17%; DD-r²SCAN's missed by 12% and HISS's by 11%) and by up to 1.3 in ZnO, though changes over 0.2 eV within a host all had the right sign. Ten widths in GaN were within 11% on average, but their order was unreliable.", "cross_sections": "Missed badly. 30 of 44 got a value. The 16 that release under three times their relaxation energy were off by a median factor of 10, and by up to 10⁵. The other 14 were off by a median factor of about 6,000, and by up to 10¹⁰ or more, nearly all too low, as were all 7 at attractive centres.", "barriers": "Missed. The cross-sections' own had a value for only 11, which missed by 0.02 eV on average, or as much as their size. Of the 16 classical barriers on the curves, 8 were under 0.1 eV, and the rest were 0.12 to 2.3 eV. So a high barrier or a small cross-section here doesn't show that the real capture is slow."}, "known_error": "A random sample, of 69 levels of 25 defects, was repeated in HSE06 in a cell about twice as large, at one k-point. In gaps over 2 eV the levels moved by 0.3% of the gap on average, the relaxation energies by 1.5% of their mean and the barriers by 5% of theirs. In narrower gaps those were 1.3%, 7% and 27%, the last mostly in a few cases. Cross-sections typically moved under twofold, but at worst by over 10⁵ (in Ge). By the later, fuller set of those repeats, about one in nine distances between the minima, and one in seven Huang–Rhys factors, moved by 10% or more. Searching 26 crossings in all coordinates changed their barriers by about 20% of their mean, and lowered 5 by over 0.1 eV. In a small cell, VASP's HSE06 repeated 172 sums of the two relaxation energies to 0.3% of their mean in the wider gaps, and to 0.5% in the narrower. In one more it ended in another electronic state, and was 55% higher. A barrier that rests on an extended curve is rough. Searching 61 defects again, with three times the random moves, found a lower state at 7 of their 183 stable charges (4%).", "definitions": "Q is the mass-weighted distance along the straight line from the higher charge's minimum (x = 0) to the lower's (x = 1). A charge's relaxation energy is its energy at the other's structure above its own minimum. Its phonon energy is from the cell's curvature along Q about that minimum, and its Huang–Rhys factor counts the phonons in its relaxation. A barrier on the curves is the least classical energy at which the two states meet, with the carrier at its band's edge. Tunnelling or a crossing off the line can make a real activation energy far lower, and a repulsive centre's field adds to it. Marcus's is (released − λ)²/4λ, for the mean relaxation energy λ, where the two are within twofold. A capture is inverted if it releases more than the final charge's relaxation energy. Light's energies are vertical ones, between the level and that band's edge. They're given where they lie in the gap and both charges keep the carrier on the defect, and don't show that it glows. A width is at half height, for a Gaussian. It takes one vibration along the line for all those in the cell, and so is narrower than they would give wherever soft and stiff ones both take part. A cross-section is for direct capture by many phonons alone, into one final structure, and is the coefficient over √(3kT/m), with the density-of-states mass. It leaves out capture through excited or hydrogen-like states, other vibrations, Auger capture and light, so a real one can be far larger. The carrier is taken to be in its band, though many oxides trap holes by themselves. A host's atom between the sites, with an empty site beside it, has sometimes just swung aside by about 1 Å, with its bonds whole. A small v is a vacancy.", "notes_with_values_in_HSE06_unless_they_name_another_method": ["Some of these results are doubtful; see the notes after them."], "band_gap_eV": {"HSE06": 1.14, "DD-r²SCAN": 1.15, "HISS": 1.42, "r²SCAN": 0.77}, "level_above_valence_band_eV": {"HSE06": 0.44, "DD-r²SCAN": 0.36, "HISS": 0.63, "r²SCAN": 0.16}, "distance_between_the_minima_u½Å": {"HSE06": 1.77, "DD-r²SCAN": 1.74, "HISS": 1.7, "r²SCAN": 1.74}, "longest_move_of_an_atom_Å": {"HSE06": 0.31, "DD-r²SCAN": 0.31, "HISS": 0.29, "r²SCAN": 0.3}, "states": [{"charge": 1, "net_spin_μB": 0, "structure_in_HSE06": "One C lies on a 4-fold site of Si, with 4 Si at 1.86 to 2.04 Å. One N lies 0.94 Å from a 4-fold site of Si, with 3 Si at 1.69 to 1.80 Å. Those two atoms are 3.06 Å apart.", "relaxation_energy_eV": {"HSE06": 0.25, "DD-r²SCAN": 0.24, "HISS": 0.29, "r²SCAN": 0.21}, "phonon_energy_meV": {"HSE06": 26, "DD-r²SCAN": 26, "HISS": 29, "r²SCAN": 24}, "Huang_Rhys_factor": {"HSE06": 9.6, "DD-r²SCAN": 9.3, "HISS": 10.0, "r²SCAN": 8.6}}, {"charge": 0, "net_spin_μB": 1, "structure_in_HSE06": "One C lies on a 4-fold site of Si, with 4 Si at 1.91 to 2.01 Å. One N lies 0.93 Å from a 4-fold site of Si, with 3 Si at 1.73 to 1.79 Å. Those two atoms are 3.10 Å apart.", "relaxation_energy_eV": {"HSE06": 0.16, "DD-r²SCAN": 0.17, "HISS": 0.19, "r²SCAN": 0.16}, "phonon_energy_meV": {"HSE06": 29, "DD-r²SCAN": 31, "HISS": 32, "r²SCAN": 30}, "Huang_Rhys_factor": {"HSE06": 5.6, "DD-r²SCAN": 5.7, "HISS": 5.9, "r²SCAN": 5.3}}], "electron_capture": {"reaction": "C_Si–N_i(+1) + e⁻ → C_Si–N_i(0)", "centre": "attractive", "energy_released_eV": {"HSE06": 0.7, "DD-r²SCAN": 0.79, "HISS": 0.8, "r²SCAN": 0.61}, "barrier_on_the_curves_eV": {"HSE06": "not found, as the level stops moving", "DD-r²SCAN": "not found, as the level stops moving", "HISS": "not found, as the level stops moving", "r²SCAN": "not found, as the level stops moving"}, "Marcus's_barrier_eV": {"HSE06": 0.3, "DD-r²SCAN": 0.4, "HISS": 0.32, "r²SCAN": 0.25}, "emitted_light_eV": {"HSE06": 0.54, "DD-r²SCAN": 0.61, "HISS": 0.61, "r²SCAN": 0.45}, "absorbed_light_that_frees_the_carrier_eV": {"HSE06": 0.95, "DD-r²SCAN": 1.03, "HISS": 1.09}, "no_cross_section": "The curves give none."}, "hole_capture": {"reaction": "C_Si–N_i(0) + h⁺ → C_Si–N_i(+1)", "centre": "neutral", "energy_released_eV": {"HSE06": 0.44, "DD-r²SCAN": 0.36, "HISS": 0.63, "r²SCAN": 0.16}, "barrier_rests_on_an_extended_curve_in": "DD-r²SCAN", "barrier_on_the_curves_eV": {"HSE06": 0.07, "DD-r²SCAN": 0.02, "HISS": 0.18, "r²SCAN": 0.0}, "Marcus's_barrier_eV": {"HSE06": 0.07, "DD-r²SCAN": 0.03, "HISS": 0.16, "r²SCAN": 0.0}, "emitted_light_eV": {"HSE06": 0.19, "DD-r²SCAN": 0.12, "HISS": 0.34}, "its_width_at_0_K_eV": {"HISS": 0.2}, "absorbed_light_that_frees_the_carrier_eV": {"HSE06": 0.6, "DD-r²SCAN": 0.54, "HISS": 0.82, "r²SCAN": 0.32}, "direct_multiphonon_cross_section_at_300_K_cm²": {"HSE06": 2.3e-15, "DD-r²SCAN": 2.4e-15, "HISS": 3e-16}, "its_range_among_the_hybrids_in_decades": 0.9, "in_HSE06": {"coupling_eV_per_u½Å": 0.054, "coupling_taken_at": "C_Si–N_i(0)", "Sommerfeld_factor_at_300_K": 1.0, "coefficient_at_300_K_cm³_per_s": 3.5e-08, "cross_section_cm²": {"150 K": 1.7e-15, "450 K": 2.7e-15}, "its_activation_energy_near_300_K_eV": 0.01}}, "agreement_between_methods": {"the_level_lies": {"in the gap's lower half": "HSE06, DD-r²SCAN, HISS and r²SCAN"}, "the_electron's_capture_is": {"inverted": "HSE06, DD-r²SCAN, HISS and r²SCAN"}, "the_hole's_capture_is": {"inverted": "HSE06, DD-r²SCAN and HISS", "not inverted": "r²SCAN"}, "range_of_λ_among_the_hybrids_as_percent_of_its_mean": 16}, "atoms_in_HSE06": {"orbital_that_takes_the_carrier": "By Löwdin's projections at x = 0.5 and one k-point, which can make like atoms differ, it has 46% on Si1 (mostly p), and 8% on the half of the atoms that is furthest from the defect.", "bonds_and_near_distances_that_change_most_Å_from_+1_to_0": ["Si1–C1 1.861 → 1.909", "Si5–C1 2.018 → 1.973", "Si1–N1 1.688 → 1.725", "C1–Si6 2.039 → 2.010", "Si4–C1 2.018 → 1.994", "Si2–N1 1.804 → 1.781"], "columns": "atom | place at x = 0, in Å from the defect's middle | move to x = 1, in Å | moments at x = 0 and 1, in μB", "nearest_atoms": ["N1 | -1.23 -0.65 0.65 | 0.01 0.00 0.01 | 0.00 0.03", "C1 | 1.23 0.65 -0.65 | 0.02 0.01 -0.03 | 0.00 0.04", "Si1 | 0.45 -0.55 0.55 | 0.02 0.22 0.21 | 0.00 0.35", "Si2 | -1.87 -1.95 -0.42 | 0.03 0.01 0.01 | 0.00 0.02", "Si3 | -1.87 0.42 1.95 | -0.01 -0.01 -0.01 | 0.00 0.04", "Si4 | 2.34 1.81 0.57 | -0.02 0.00 -0.01 | 0.00 0.04", "Si5 | 2.34 -0.57 -1.81 | -0.02 0.01 0.01 | 0.00 0.03", "Si6 | -0.08 1.75 -1.75 | 0.02 -0.01 0.01 | 0.00 0.01", "Si7 | -0.33 1.77 3.32 | -0.02 -0.02 -0.03 | 0.00 0.05", "Si8 | -1.66 3.21 4.76 | 0.01 -0.01 0.00 | 0.00 0.04"]}, "curves_in_HSE06": {"columns": "x | Q in u½Å | the cell's energy in eV above its own minimum, of C_Si–N_i(+1) | of C_Si–N_i(0). Brackets mark a point that the curve leaves out, as one charge's electrons are changing their state there or before it, and a dash one that wasn't obtained.", "points": ["-3.10 | -5.48 | 2.597 | –", "-2.32 | -4.11 | 1.417 | –", "-1.55 | -2.74 | 0.610 | (0.410)", "-0.76 | -1.34 | 0.141 | (0.182)", "0.00 | 0.00 | 0.000 | (0.163)", "0.25 | 0.44 | 0.016 | 0.120", "0.50 | 0.88 | 0.062 | 0.064", "0.75 | 1.32 | 0.139 | 0.018", "1.00 | 1.77 | 0.247 | 0.000", "1.71 | 3.01 | 0.718 | 0.183", "2.26 | 4.00 | 1.262 | 0.604", "2.92 | 5.16 | (2.082) | 1.377", "3.68 | 6.50 | – | 2.554"]}, "host_crystal": {"primitive_cell_Å": ["0.0000 2.7221 -2.7221", "-2.7221 -2.7221 0.0000", "0.0000 2.7221 2.7221"], "supercell_matrix": [[-3, -6, -3], [-3, 0, 3], [-3, 0, -3]], "nearest_image_Å": 16.3, "means_over_directions_in_HSE06": {"optical_permittivity": 11.22, "static_permittivity": 11.2}, "masses_of_one_band_and_valley_in_HSE06": {"electron": {"density_of_states": 0.32, "harmonic_mean": 0.26}, "hole": {"density_of_states": 0.57, "harmonic_mean": 0.22}}}, "notes_on_the_results": {"notes_with_values_in_HSE06_unless_they_name_another_method": ["In HSE06, DD-r²SCAN, HISS and r²SCAN the level stops moving along the line before it reaches the conduction band. An excited state, which an extended curve may follow, or other motions could still take it there, so this doesn't show that electrons are captured slowly.", "In HSE06, DD-r²SCAN, HISS and r²SCAN the curves leave out one or more points at or between the minima, from where the energy or slope breaks from their trend, so barriers beyond that are less sure."]}, "run_times": ["HSE06 relaxation and search for lower electronic states in our DFT code, 3 runs (217 atoms): 38 to 55 s each on one H100.", "HSE06 in our DFT code: both charges' relaxations, the points of both curves, and the searches for lower electronic states (217 atoms): 533 s on one H100.", "HSE06 relaxation of the perfect supercell, and band edges in the primitive cell, in our DFT code (216 atoms): 28 s on one H200.", "HSE06 electron–phonon couplings with the band edges in our DFT code (217 atoms): 542 s on one H100.", "DD-r²SCAN in our DFT code: both charges' relaxations, the points of both curves, and the searches for lower electronic states (217 atoms): 694 s on one H100.", "DD-r²SCAN relaxation of the perfect supercell, and band edges in the primitive cell, in our DFT code (216 atoms): 21 s on one H200.", "HISS in our DFT code: both charges' relaxations, the points of both curves, and the searches for lower electronic states (217 atoms): 549 s on one H100.", "HISS relaxation of the perfect supercell, and band edges in the primitive cell, in our DFT code (216 atoms): 29 s on one H200.", "r²SCAN in our DFT code: both charges' relaxations, the points of both curves, and the searches for lower electronic states (217 atoms): 4,468 s on 32 vCPUs (AMD EPYC 9755).", "r²SCAN relaxation of the perfect supercell, and band edges in the primitive cell, in our DFT code (216 atoms): 48 s on 32 vCPUs (AMD EPYC)."]}